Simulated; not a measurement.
{"formula": "Cs3PuCl7", "space_group": "Cm", "property": "relaxed structure and formation energy", "method": {"name": "r²SCAN+rVV10", "program": "dft", "known_error": "On compounds of Pa to Cm in our tests, with or without rVV10, it missed over 50 measured formation enthalpies by 0.07 to 0.08 eV per atom and 147 volumes by 2.2% on average."}, "notes": ["A learned potential took the relaxation's first steps, and DFT finished it. No distortion of lower symmetry was looked for, except any that an order of spins or orbitals brings, so the crystal may be unstable against one.", "The values with spin–orbit coupling rest on a further run, with no atom moved and the spins started along c. All the others leave it out. With Pa to Cm we haven't tested the coupling's effect on the formation energy against measurement, and it can differ much between functionals and between programs.", "The hull is built from a list of measured and predicted phases of these elements, in the same method. Most of those were relaxed by a learned potential and then loosely by DFT, which in a few left the potential's cell as it was.", "In our tests the cohesive energies of Th to Cm missed by up to 1 eV per atom.", "The density takes Pu's mass number as 244.", "A label such as Cs1 counts that element's sites, in the structure's order.", "The formation energy is relative to bcc Cs, distorted δ-Pu (not its usual form, antiferromagnetic in r²SCAN+rVV10, unlike the real metal) and Cl₂ molecules.", "Our list of phases has no other structure of this formula, so none was compared.", "A partly filled 5f shell has several states in r²SCAN, and a calculation can end in one that is up to 0.1 eV per atom above the lowest, with another gap and another ranking of the magnetic orders.", "The moments on plutonium are the spins alone, without the orbital moment, which opposes the spin and is usually as large or larger. The real moments on plutonium, and their order, may be quite different, or they may vanish.", "Plutonium has no stable isotope, so this crystal is radioactive.", "r²SCAN+rVV10 can choose the wrong magnetic order, or give one to a crystal that really has none."], "caution": "Some of these results are doubtful; see the notes after them.", "structure": {"cell": {"a": 9.123, "b": 10.009, "c": 9.158, "beta": 110.62}, "sites": [["Cs", "2a", 0, 0, 0], ["Cs", "4b", 0.1017, 0.2542, 0.5276], ["Pu", "2a", 0.5079, 0, 0.0516], ["Cl", "2a", 0.3917, 0, 0.2788], ["Cl", "2a", 0.59, 0, 0.8052], ["Cl", "2a", 0.8933, 0, 0.6096], ["Cl", "4b", 0.2097, 0.322, 0.2056], ["Cl", "4b", 0.3069, 0.1797, 0.9049]], "relaxed_in": "r²SCAN+rVV10", "before_relaxation": {"source": "a calculated one from the Alexandria database", "space_group": "Cm", "cell": {"a": 9.903, "b": 10.218, "c": 9.222, "beta": 108.3}, "sites": [["Cs", "2a", 0, 0, 0], ["Cs", "4b", 0.0901, 0.2669, 0.5548], ["Pu", "2a", 0.4911, 0, 0.0664], ["Cl", "2a", 0.3744, 0, 0.2885], ["Cl", "2a", 0.6064, 0, 0.8464], ["Cl", "2a", 0.8942, 0, 0.6135], ["Cl", "4b", 0.1617, 0.3166, 0.2096], ["Cl", "4b", 0.3135, 0.1769, 0.9169]]}}, "values": {"formation_energy_eV_per_atom": -2.287, "energy_above_hull_meV_per_atom": 64, "cohesive_energy_eV_per_atom": 3.67, "band_gap_eV": 1.1, "gap_is_direct": false, "least_direct_gap_eV": 1.13, "density_g_per_cm3": 3.78, "volume_Å3_per_atom": 35.58, "magnetic_order": "ferromagnetic", "kind_of_order_is_decided_in_this_method": false, "net_moment_μB_per_formula_unit": 4.0, "formation_energy_with_spin_orbit_eV_per_atom": -2.3, "band_gap_with_spin_orbit_eV": 1.19, "dimensions_of_bonding": 3, "is_polar": true, "nearest_neighbours_Å": {"Pu–Cl": 2.58, "Cs–Cl": 3.36}, "neighbours": {"Cs1": "11 Cl at 3.36 to 4.15 Å", "Cs2": "7 Cl at 3.38 to 3.83 Å", "Pu": "6 Cl at 2.58 to 2.65 Å [PuCl₆ octahedron, angles 85 to 96°]", "Cl1, Cl2 and Cl5": "1 Pu at 2.58 to 2.65 Å and 3 Cs at 3.38 to 3.68 Å", "Cl3": "5 Cs (1 at 3.36, 2 at 3.41 and 2 at 3.51 Å)", "Cl4": "1 Pu at 2.59 Å and 4 Cs at 3.49 to 4.15 Å"}, "lowest_mixture_of_other_formulas": [{"formula": "Cs2PuCl6", "space_group": "P-3m1", "share_of_atoms": 0.818, "formation_energy_eV_per_atom": -2.354, "structure_is_from": "the Materials Project"}, {"formula": "CsCl", "space_group": "Pm-3m", "share_of_atoms": 0.182, "formation_energy_eV_per_atom": -2.341, "structure_is_from": "the Materials Project"}], "energy_above_that_mixture_meV_per_atom": 64}, "notes_on_the_results": {"notes": ["Another state ties with parallel spins, which are shown by convention.", "The lowest orders that were compared lie within 1 meV per magnetic atom of each other, so in this method the crystal would order only below about 10 K, if at all, unless other pairs of spins couple more strongly.", "The crystal's relaxation moved far from the starting structure.", "The magnetic order is undecided, since the lowest states are too close to rank with confidence.", "The band gap is indirect, from a point near k = (0.25, 0, −0.17) to the zone-boundary point k = (1, 0, −0.5). Both edges of the gap belong to the majority spin. The least direct gap within one spin lies at a point near k = (0.37, 0, −0.31). r²SCAN puts the filled 5f levels of plutonium too high and the empty ones too low, so the real gap may be much wider than r²SCAN's, as it was by 1.5 to 2 eV in our tests of three dioxides. Here k is in the reciprocal axes of the conventional cell."]}, "run_times": {"relaxation_and_ground_state": ["The learned potential PET-OMat, first guess at the structure, which DFT may not use (11 atoms): 10 s on 4 vCPUs (AMD EPYC).", "r²SCAN+rVV10 single point, 7 runs (spin-polarised): from 42 s (11 atoms, 18 k-points, light settings) to 4.7 min (11 atoms, 24 k-points) on 4 vCPUs (Intel Xeon), summing to 13 min.", "r²SCAN+rVV10 single point, 11 runs (spin-polarised, light settings): from 25 s (11 atoms, 50 k-points) to 2.4 min (22 atoms, 24 k-points) on 16 vCPUs (Intel Xeon), summing to 11 min.", "r²SCAN+rVV10 relaxation, 6 runs (spin-polarised): from 94 s (11 atoms, 30 k-points, 2 steps) to 8.2 min (11 atoms, 24 k-points, 18 steps) on 16 vCPUs (Intel Xeon), summing to 26 min.", "r²SCAN+rVV10 single point with band energies, 3 runs (11 atoms, spin-polarised): from 63 s (18 k-points, bands at 17 k-points) to 1.9 min (96 k-points, bands at 41 k-points) on 16 vCPUs (Intel Xeon), summing to 4.7 min.", "r²SCAN+rVV10+SOC single point with band energies (11 atoms, 18 k-points, bands at 17 k-points): 2.6 min on 16 vCPUs (Intel Xeon).", "Together these used 13 vCPU-hours."]}}